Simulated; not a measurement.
{"formula": "Ca2LaPt2", "space_group": "P2_1/m", "property": "plasma frequency and Fermi velocity", "method": {"name": "r²SCAN", "program": "The DFT code and BoltzTraP2 26.3.1", "known_error": "In our tests on 28 metals, its plasma frequencies missed the measured ones by 13% in the median and were mostly too high, most of all in the magnets Fe and FeSn, at 1.7 and 2.6 times the measured."}, "notes": ["BoltzTraP2 interpolated the bands from 1540 irreducible k-points. The sums over the Fermi surface are at 300 K, without spin–orbit coupling. The plasma frequency is Drude's, unscreened. All electrons are taken to have one mean free path λ, which isn't calculated. Correlations that make electrons heavier are left out."], "caution": "The crystal's structure or ground state is in some doubt; see the notes after the results.", "structure": {"cell": {"a": 5.687, "b": 4.506, "c": 10.904, "beta": 96.16}, "sites": [["Ca", "2e", 0.1117, 0.25, 0.3814], ["Ca", "2e", 0.2451, 0.25, 0.0339], ["La", "2e", 0.3912, 0.25, 0.7098], ["Pt", "2e", 0.6451, 0.25, 0.4748], ["Pt", "2e", 0.762, 0.25, 0.1433]], "relaxed_in": "r²SCAN", "starting_structure": "a calculated one from the Alexandria database"}, "values": {"plasma_frequency_eV": 2.45, "rms_fermi_velocity_1e5_m_per_s": 3.88, "resistivity_times_mean_free_path_1e-16_ohm_m2": 34.2, "lowest_plasma_frequency_eV": 2.09, "highest_plasma_frequency_eV": 2.67, "resistivity_times_mean_free_path_along_best_axis_1e-16_ohm_m2": 28.6, "resistivity_times_mean_free_path_along_worst_axis_1e-16_ohm_m2": 45.8}, "ground_state": {"method": "r²SCAN", "program": "dft", "energy_above_hull_meV_per_atom": 72, "magnetic_order": "none"}, "notes_on_the_results": {"notes": ["The plasma frequency is 2.67 eV at 15° from a, 2.55 along b and 2.09 at 15° from the normal to the ab plane, with a root mean square of 2.45. On their own k-mesh, these sums have 0.42 states per eV and atom at the Fermi level.", "The resistivity times λ is 28.6 × 10⁻¹⁶ Ω m² at 22° from a, 32.4 along b and 45.8 along [101], with a harmonic mean of 34.2.", "The remaining notes are on the crystal's structure and ground state.", "Another structure of this formula, one from Alexandria in space group P2_1/m too but with its atoms arranged differently, lies 44 meV per atom below the crystal."]}, "run_times": {"this_property": ["r²SCAN single point with band energies, 8 runs (10 atoms, 168 k-points): from 16 s to 41 s (both of those: bands at 320 k-points) on 16 vCPUs, summing to 3.4 min.", "BoltzTraP2, band interpolation and Boltzmann transport, 4 runs (10 atoms): from 3 s (6 bands, 576 irreducible k-points) to 9 s (6 bands, 1,540 irreducible k-points) on 4 vCPUs (Intel Xeon), summing to 22 s.", "Together these used 56 vCPU-minutes."]}}